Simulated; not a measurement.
{"formula": "BPSe4", "space_group": "I222", "property": "electric field gradients and quadrupole couplings", "method": {"name": "r²SCAN+rVV10", "program": "dft", "known_error": "In our tests on 74 crystals, 83 quadrupole couplings of various elements lay typically 10% from the measured ones, and within 25% four times in five, though small ones can be far off."}, "notes": ["The gradients are for atoms at rest. Vzz is the tensor's principal value of largest size. A coupling is the size of eQVzz/h, for the isotope's tabulated quadrupole moment Q (Stone, IAEA, INDC(NDS)-0833, 2021).", "The remaining notes are on the crystal's structure and ground state.", "The gap in r²SCAN+rVV10 is typically 20 to 30% too narrow, by our tests."], "caution": "Some of these results are doubtful; see the notes after them.", "structure": {"cell": {"a": 5.628, "b": 6.115, "c": 8.732}, "sites": [["B", "2a", 0, 0, 0], ["P", "2b", 0.5, 0, 0], ["Se", "8k", 0.2314, 0.1993, 0.1213]], "relaxed_in": "r²SCAN+rVV10", "starting_structure": "a calculated one from the Alexandria database"}, "values": {"sites": {"B": {"Vzz_1e21_V_per_m2": 0.069, "asymmetry": 0.98, "isotope": "11B", "quadrupole_coupling_size_MHz": 0.068, "highest_NQR_line_MHz": 0.039}, "P": {"Vzz_1e21_V_per_m2": 0.193, "asymmetry": 0.57}, "Se": {"Vzz_1e21_V_per_m2": 42.0, "asymmetry": 0.92}}}, "ground_state": {"method": "r²SCAN+rVV10", "program": "dft", "energy_above_hull_meV_per_atom": 65, "magnetic_order": "none"}, "notes_on_the_results": {"notes": ["By Löwdin's projections, B's p orbital along the axis of Vzz holds 0.78 electrons, and the two across it 0.77 each on average. These counts move charge from anions to cations, so they compare only between sites with like neighbours, and to about 0.03 electron. In our tests an imbalance of under 0.2 electron followed the gradient poorly.", "Where the asymmetry is near 1, Vzz's sign and axis say little."]}, "run_times": {"this_property": ["r²SCAN+rVV10 single point with electric field gradients (6 atoms, 288 k-points): 15 s on 4 vCPUs (AMD EPYC).", "r²SCAN+rVV10 single point (6 atoms, 288 k-points): 15 s on 4 vCPUs (AMD EPYC).", "Together these used 2.0 vCPU-minutes."]}}